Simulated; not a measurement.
{"formula": "LaMgZn", "space_group": "P-6m2", "property": "optical response and colour of a metal", "method": {"name": "r²SCAN", "program": "dft", "known_error": "In our tests on 21 metals, its reflectance near 633 nm missed the measured one by 4 percentage points in the median, but by 19 to 28 in copper, TiN and AuAl₂, and in an earlier test by 38 in VN."}, "notes": ["The spectrum is that of independent particles, without local fields or spin–orbit coupling. The free electrons' damping isn't calculated, but taken as 0.1 eV. The transitions between bands are smeared by 0.1 eV, and their lifetimes, which would smooth peaks and dips, are left out.", "A reflectance is a flat surface's at normal incidence, and the colour is that of its mirror reflection in daylight. They and ε are means over polarisations. The film is free-standing and has that mean ε, and the sunlight is AM1.5G. The sphere is far smaller than the wavelength, and a value for a range is a mean over photon energy.", "r²SCAN misplaces the f levels of La, so the transitions from or to them are unreliable.", "The lowest plasmon is taken as the first energy at which ε₁ rises through zero with an ε₂ under 2, or under 5 if that zero is sharp. The strongest peak of energy loss can lie far higher. Over 8 eV ε₁ often grazes zero, so the plasmon can be many eV wide, and another zero could have counted. Its energy hasn't been tested against measurement."], "structure": {"cell": {"a": 4.973, "c": 3.538}, "sites": [["La", "1a", 0, 0, 0], ["Mg", "1d", "1/3", "2/3", 0.5], ["Zn", "1f", "2/3", "1/3", 0.5]], "relaxed_in": "r²SCAN", "starting_structure": "a calculated one from the Alexandria database"}, "values": {"unscreened_plasma_energy_of_free_electrons_eV": 4.01, "least_unscreened_plasma_energy_over_polarisations_eV": 3.39, "polarisation_of_plasmon_and_onset": "along c", "lowest_plasmon_eV": 11.75, "interband_onset_eV": null, "reflectance_percent": {"450 nm": 57, "550 nm": 68, "633 nm": 66, "650 nm": 66}, "permittivity_at_633_nm": {"ε1": -11, "ε2": 18}, "interband_ε2": {"0.5 eV": 65, "0.75 eV": 57, "1 eV": 48, "1.25 eV": 35, "1.5 eV": 33, "2 eV": 18, "3 eV": 6.3, "5 eV": 5.4}, "plasmonic_quality_−ε1/ε2_at_633_nm": 0.61, "colour_CIELAB": {"L*": 86, "a*": -5, "b*": 8, "C*": 9}, "sunlight_absorbed_by_an_opaque_piece_percent": 34, "daylight_through_a_10_nm_film_percent": 28, "width_of_hyperbolic_range_eV": 0.0, "absorption_of_a_small_sphere_in_water_um2_per_um3": {"400 to 700 nm": 23, "700 to 1350 nm": 4.7}, "mean_interband_ε2_from_800_to_2500_nm": 47}, "ground_state": {"method": "r²SCAN", "program": "dft", "energy_above_hull_meV_per_atom": 87, "magnetic_order": "none"}, "notes_on_the_results": {"notes": ["The free electrons' plasma energy is 4.01 eV (3.4 across c and 5.0 along c). The plasmon is given for light polarised along c, where the crystal conducts best. That polarisation's ε₁ first rises through zero at 0.80 eV, but with an ε₂ of 64 that is too damped to count as a plasmon. The lowest zero that is sharp, or has little loss, is the plasmon at 11.75 eV.", "Up to 8 eV, the mean ε₂ of the transitions between bands has local peaks of 8.6 at 4.3 eV and 2.3 at 7.4 eV. For light polarised along c, the ε₂ of the transitions between bands is already over 1 at 0.3 eV, the lowest energy that is looked at, so no onset is given. A clear window, in which it stays under 1 just above the plasmon, is looked for only where the plasmon lies under 5 eV.", "At 633 nm, by axis, ε is −6.3 + 19i across c and −21 + 16i along c. Depending on the polarisation, it reflects 60% across c and 79% along c, a contrast of 18 points by the unrounded values.", "The absorption of a small sphere of it in water has no strong, clear peak between 0.5 and 5 eV, but rises to 102 μm² per μm³ by 5 eV. The sphere's plasmon needs ε₁ near −3.5 and a small ε₂.", "From 3.26 eV to 3.50 eV, ε₁ is negative for one polarisation and positive for another, and that is the widest of several such stretches. But to count as hyperbolic it has to be larger in size than ε₂ in both, and no such range is 0.05 eV wide. Within that stretch it comes nearest at 3.40 eV, where ε is 0.56 + 8.4i across c and −6.1 + 5.2i along c.", "The remaining notes are on the crystal's structure and ground state.", "The crystal lies 87 meV per atom above another structure of this formula, one built by analogy with a form of YMgZn, in space group P-62m."]}, "run_times": {"this_property": ["r²SCAN single point with independent-particle optics (3 atoms, 972 k-points, 52 bands, k·p interpolation between the k-points): 48 s on 4 vCPUs (Intel Xeon)."]}}